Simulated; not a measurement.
{"formula": "RhIBr2", "space_group": "C2/m", "property": "effective masses", "method": {"name": "r²SCAN+rVV10 without spin–orbit coupling or phonons, as the bare bands' conductivity masses, averaged over each edge's carriers at 300 K", "program": "The DFT code and BoltzTraP2 26.3.1", "known_error": "We have no test on the edges of a gap that may lie between d levels, whose masses depend strongly on the functional."}, "notes": ["The layers lie in the ab plane.", "A carrier's mass is the harmonic mean over directions.", "The distance to the next band is the least at one k-point, among the states within 0.1 eV of the edge.", "Spin–orbit coupling on its heavy atoms can change the masses markedly.", "Coordinates of k are in the reciprocal axes of the conventional cell.", "The remaining notes are on the crystal's structure and ground state.", "In our tests on compounds of Rh, Ir, Pd, Pt or Au with oxygen or a halogen, the gap in r²SCAN+rVV10 was typically 30 to 50% narrower than HSE06's, which may itself be too wide."], "caution": "Some of these results are doubtful; see the notes after them.", "structure": {"cell": {"a": 6.373, "b": 11.413, "c": 6.432, "beta": 106.52}, "sites": [["Rh", "4g", 0, 0.1693, 0], ["I", "4i", 0.2251, 0, 0.2416], ["Br", "8j", 0.2553, 0.1779, 0.7705]], "relaxed_in": "r²SCAN+rVV10", "starting_structure": "a calculated one from the Open Quantum Materials Database"}, "values": {"electron_mass_mₑ": 1.9, "electron_masses_by_direction_mₑ": {"along c": 1.4, "normal to the bc plane": 2.1, "along b": 2.3}, "electron_mass_within_layers_mₑ": 2.1, "electron_density_of_states_mass_mₑ": 5.6, "effective_density_of_conduction_states_at_300_K_per_cm3": 3.3e+20, "conduction_bottom_at": "near k = (0.18, 0.54, 0.15)", "distance_to_the_next_conduction_band_eV": 0.0, "hole_mass_mₑ": 1.6, "hole_masses_by_direction_mₑ": {"at 16° from [10−1]": 1.2, "along b": 1.7, "at 16° from [101]": 2.2}, "hole_mass_within_layers_mₑ": 1.5, "hole_density_of_states_mass_mₑ": 1.6, "effective_density_of_valence_states_at_300_K_per_cm3": 5.2e+19, "valence_top_at": "zone-boundary point k = (0, 1, 0)", "distance_to_the_next_valence_band_eV": 0.49}, "ground_state": {"method": "r²SCAN+rVV10", "program": "dft", "energy_above_hull_meV_per_atom": 0, "magnetic_order": "none"}, "notes_on_the_results": {"notes": ["The gap of these bands, 1.15 eV, is well under HSE06's with spin–orbit coupling, 2.06, but HSE06 can overstate the gaps of such compounds, so either may be the nearer."]}, "run_times": {"this_property": ["r²SCAN+rVV10 single point with band energies, 5 runs (8 atoms, 36 k-points): from 10 s (bands at 256 k-points) to 19 s (bands at 320 k-points) on 16 vCPUs (Intel Xeon), summing to 68 s.", "r²SCAN+rVV10 single point with band energies (8 atoms, 36 k-points, bands at 1 k-point): 8 s on 4 vCPUs (Intel Xeon).", "BoltzTraP2, band interpolation and Boltzmann transport (8 atoms, 6 bands, 582 irreducible k-points): 8 s on 4 vCPUs (AMD EPYC).", "Together these used 19 vCPU-minutes."]}}